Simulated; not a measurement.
{"material": "amorphous Ta₀.₇Ca₀.₃O₂.₀₅ on 4H-SiC", "family": "amorphous insulators on GaN and silicon carbide", "design": {"channel": "4H-SiC", "host": "Ta", "guest": "Ca", "share": 0.3, "nitrogen": 0}, "what": "one periodic stack of amorphous Ta₀.₇Ca₀.₃O₂.₀₅ and 4H-SiC(0001), with two interfaces", "formula": "Ca9Ta22C120H24O76Si120", "method": "Quenched from the melt with the learned potential PET-MAD, and partly relaxed in r²SCAN with the channel's inner planes held. The barriers use this stack's line-up, HSE06 edges for the channel, and dielectric-dependent PBE0 edges for the vibrating glass. The channel is two mirrored halves, whose backs are capped with hydrogen and face each other across a gap.", "check_against_measurements": {"summary": "Barriers for holes were compared with 18 photoemission values from three groups, mostly of simple oxides on GaN. A change of insulator within one group's values was 0.63 eV off, against 1.03 eV for predicting no change, but among the metal oxides alone it was hardly better than predicting no change. Barriers for electrons failed the same check (1.6 eV off, no better than no change), and oxynitrides, the interface's own dipole and the other properties are unchecked.", "properties": {"barrier for holes": {"bar": "missed, with an error in a change of 0.63 eV, where 0.5 was allowed and predicting no change gives 1.03", "least_change_taken_as_resolved": "0.65 eV"}}, "failed": {"barrier for electrons": "an error in a change of 1.63 eV, against a bar of 0.50 and 1.60 for predicting no change"}}, "known_limit": "Against 12 measured cases on GaN and SiC, ten of this method's conduction edges were within about 0.8 eV, as often high as low. MgO's was about 3 eV too low, and that of an oxide of Al and Ti 1.5 eV too high. So a change in the barrier for electrons between insulators was no better than predicting none.", "caveats": ["By our own rule, a cell is partly crystallised if its cations' strongest Bragg peak is over half a perfect crystal's. Glassy ones have 0.15 to 0.4 of it, and some lie between.", "The hybrid's gaps of these glasses can miss those of real films by about 2 eV either way. Silica's is 9.9 eV against a measured 8.9 (Afanas'ev and Stesmans, 2000), and MgO's barriers on GaN are 2.3 eV for holes and 0.1 for electrons, against a measured 1.2 and 2.8 (Supardan and colleagues, 2019)."], "quench_ps": 13.8, "partly_crystallised": false, "strongest_bragg_peak_of_the_cations": 0.254, "barriers_ev": {"electrons": 0.391, "holes": 2.491}, "r2scan_gap_at_one_k_point_ev": 2.024, "largest_force_left_ev_angstrom": 0.136, "structure_from_learned_potential": {"lattice_angstrom": [[9.228, 5.328, 0.0], [-9.228, 5.328, 0.0], [0.0, 0.0, 46.156]], "sites_fractional": [["Si", 0.9998, 0.5048, 0.5922], ["Si", 0.1673, 0.8318, 0.593], ["Si", 1.0, 0.0025, 0.5925], ["Si", 0.1646, 0.3332, 0.5958], ["Si", 0.3283, 0.6646, 0.5955], ["Si", 0.3283, 0.1699, 0.5927], ["Si", 0.5041, 0.5097, 0.5962], ["Si", 0.669, 0.8382, 0.5942], ["Si", 0.4962, 0.0045, 0.5957], ["Si", 0.6565, 0.3325, 0.5947], ["Si", 0.8316, 0.67, 0.5948], ["Si", 0.8309, 0.1705, 0.5945], ["C", 0.1674, 0.6679, 0.5791], ["C", 0.3313, 0.0022, 0.5803], ["C", 0.1646, 0.1696, 0.5793], ["C", 0.3334, 0.5015, 0.5817], ["C", 0.4975, 0.8357, 0.5828], ["C", 0.4963, 0.3384, 0.5807], ["C", 0.6677, 0.6714, 0.5802], ["C", 0.8323, 0.0042, 0.5801], ["C", 0.6626, 0.1683, 0.5809], ["C", 0.8279, 0.5, 0.5813], ["C", 0.9998, 0.8328, 0.5804], ["C", 0.9992, 0.336, 0.5806], ["Si", 0.1672, 0.6667, 0.5388], ["Si", 0.3332, 0.0003, 0.5393], ["Si", 0.1665, 0.1677, 0.539], ["Si", 0.3334, 0.5001, 0.5402], ["Si", 0.4994, 0.8338, 0.5403], ["Si", 0.4994, 0.3348, 0.5396], ["Si", 0.6667, 0.6673, 0.5395], ["Si", 0.8329, 0.0007, 0.5393], ["Si", 0.6657, 0.1667, 0.5397], ["Si", 0.8318, 0.4998, 0.5397], ["Si", 0.9997, 0.8327, 0.5393], ["Si", 0.0002, 0.3336, 0.5396], ["C", 0.1667, 0.5, 0.5257], ["C", 0.3333, 0.8333, 0.5257], ["C", 0.1667, 1.0, 0.5257], ["C", 0.3333, 0.3333, 0.5257], ["C", 0.5, 0.6667, 0.5257], ["C", 0.5, 0.1667, 0.5257], ["C", 0.6667, 0.5, 0.5257], ["C", 0.8333, 0.8333, 0.5257], ["C", 0.6667, 1.0, 0.5257], ["C", 0.8333, 0.3333, 0.5257], ["C", 0.0, 0.6667, 0.5257], ["C", 0.0, 0.1667, 0.5257], ["Si", 0.1667, 0.5, 0.4846], ["Si", 0.3333, 0.8333, 0.4846], ["Si", 0.1667, 1.0, 0.4846], ["Si", 0.3333, 0.3333, 0.4846], ["Si", 0.5, 0.6667, 0.4846], ["Si", 0.5, 0.1667, 0.4846], ["Si", 0.6667, 0.5, 0.4846], ["Si", 0.8333, 0.8333, 0.4846], ["Si", 0.6667, 1.0, 0.4846], ["Si", 0.8333, 0.3333, 0.4846], ["Si", 0.0, 0.6667, 0.4846], ["Si", 0.0, 0.1667, 0.4846], ["C", 0.1667, 0.6667, 0.471], ["C", 0.3333, 0.0, 0.471], ["C", 0.1667, 0.1667, 0.471], ["C", 0.3333, 0.5, 0.471], ["C", 0.5, 0.8333, 0.471], ["C", 0.5, 0.3333, 0.471], ["C", 0.6667, 0.6667, 0.471], ["C", 0.8333, 0.0, 0.471], ["C", 0.6667, 0.1667, 0.471], ["C", 0.8333, 0.5, 0.471], ["C", 0.0, 0.8333, 0.471], ["C", 0.0, 0.3333, 0.471], ["Si", 0.1667, 0.6667, 0.4301], ["Si", 0.3333, 0.0, 0.4301], ["Si", 0.1667, 0.1667, 0.4301], ["Si", 0.3333, 0.5, 0.4301], ["Si", 0.5, 0.8333, 0.4301], ["Si", 0.5, 0.3333, 0.4301], ["Si", 0.6667, 0.6667, 0.4301], ["Si", 0.8333, 0.0, 0.4301], ["Si", 0.6667, 0.1667, 0.4301], ["Si", 0.8333, 0.5, 0.4301], ["Si", 0.0, 0.8333, 0.4301], ["Si", 0.0, 0.3333, 0.4301], ["C", 1.0, 0.5, 0.4166], ["C", 0.1667, 0.8333, 0.4166], ["C", 0.0, 0.0, 0.4166], ["C", 0.1667, 0.3333, 0.4166], ["C", 0.3333, 0.6667, 0.4166], ["C", 0.3333, 0.1667, 0.4166], ["C", 0.5, 0.5, 0.4166], ["C", 0.6667, 0.8333, 0.4166], ["C", 0.5, 1.0, 0.4166], ["C", 0.6667, 0.3333, 0.4166], ["C", 0.8333, 0.6667, 0.4166], ["C", 0.8333, 0.1667, 0.4166], ["Si", 1.0, 0.5, 0.3755], ["Si", 0.1667, 0.8333, 0.3755], ["Si", 0.0, 0.0, 0.3755], ["Si", 0.1667, 0.3333, 0.3755], ["Si", 0.3333, 0.6667, 0.3755], ["Si", 0.3333, 0.1667, 0.3755], ["Si", 0.5, 0.5, 0.3755], ["Si", 0.6667, 0.8333, 0.3755], ["Si", 0.5, 1.0, 0.3755], ["Si", 0.6667, 0.3333, 0.3755], ["Si", 0.8333, 0.6667, 0.3755], ["Si", 0.8333, 0.1667, 0.3755], ["C", 0.1667, 0.6667, 0.3619], ["C", 0.3333, 0.0, 0.3619], ["C", 0.1667, 0.1667, 0.3619], ["C", 0.3333, 0.5, 0.3619], ["C", 0.5, 0.8333, 0.3619], ["C", 0.5, 0.3333, 0.3619], ["C", 0.6667, 0.6667, 0.3619], ["C", 0.8333, 0.0, 0.3619], ["C", 0.6667, 0.1667, 0.3619], ["C", 0.8333, 0.5, 0.3619], ["C", 0.0, 0.8333, 0.3619], ["C", 0.0, 0.3333, 0.3619], ["H", 0.1667, 0.6667, 0.3387], ["H", 0.3333, 0.0, 0.3387], ["H", 0.1667, 0.1667, 0.3387], ["H", 0.3333, 0.5, 0.3387], ["H", 0.5, 0.8333, 0.3387], ["H", 0.5, 0.3333, 0.3387], ["H", 0.6667, 0.6667, 0.3387], ["H", 0.8333, 0.0, 0.3387], ["H", 0.6667, 0.1667, 0.3387], ["H", 0.8333, 0.5, 0.3387], ["H", 0.0, 0.8333, 0.3387], ["H", 0.0, 0.3333, 0.3387], ["Si", 0.9983, 0.5006, 0.9995], ["Si", 0.1722, 0.8308, 0.9988], ["Si", 0.0016, 0.001, 0.0002], ["Si", 0.1658, 0.3284, 0.9994], ["Si", 0.33, 0.6609, 0.0025], ["Si", 0.3343, 0.1671, 0.0001], ["Si", 0.5008, 0.5027, 0.9995], ["Si", 0.6703, 0.8382, 0.0026], ["Si", 0.5028, 0.0008, 0.0009], ["Si", 0.67, 0.3352, 0.9989], ["Si", 0.8265, 0.6673, 0.0002], ["Si", 0.8366, 0.1722, 0.9987], ["C", 0.1652, 0.6649, 0.0142], ["C", 0.3348, 0.0004, 0.0131], ["C", 0.1679, 0.1651, 0.0143], ["C", 0.3322, 0.4954, 0.0136], ["C", 0.4989, 0.8326, 0.0144], ["C", 0.5017, 0.3349, 0.0122], ["C", 0.6637, 0.6677, 0.015], ["C", 0.8376, 0.0055, 0.0137], ["C", 0.668, 0.1675, 0.0133], ["C", 0.8328, 0.5022, 0.0135], ["C", 0.0022, 0.8325, 0.012], ["C", 0.0026, 0.3356, 0.0132], ["Si", 0.1656, 0.6661, 0.0548], ["Si", 0.3333, 0.0, 0.0544], ["Si", 0.1668, 0.1664, 0.0547], ["Si", 0.333, 0.4987, 0.0546], ["Si", 0.4998, 0.8333, 0.0551], ["Si", 0.5006, 0.3338, 0.054], ["Si", 0.6659, 0.6663, 0.0551], ["Si", 0.8347, 0.0018, 0.0546], ["Si", 0.6672, 0.1671, 0.0543], ["Si", 0.8332, 0.5003, 0.0543], ["Si", 0.0007, 0.8331, 0.0539], ["Si", 0.0005, 0.3337, 0.0541], ["C", 0.1667, 0.5, 0.0681], ["C", 0.3333, 0.8333, 0.0681], ["C", 0.1667, 1.0, 0.0681], ["C", 0.3333, 0.3333, 0.0681], ["C", 0.5, 0.6667, 0.0681], ["C", 0.5, 0.1667, 0.0681], ["C", 0.6667, 0.5, 0.0681], ["C", 0.8333, 0.8333, 0.0681], ["C", 0.6667, 1.0, 0.0681], ["C", 0.8333, 0.3333, 0.0681], ["C", 0.0, 0.6667, 0.0681], ["C", 0.0, 0.1667, 0.0681], ["Si", 0.1667, 0.5, 0.1091], ["Si", 0.3333, 0.8333, 0.1091], ["Si", 0.1667, 1.0, 0.1091], ["Si", 0.3333, 0.3333, 0.1091], ["Si", 0.5, 0.6667, 0.1091], ["Si", 0.5, 0.1667, 0.1091], ["Si", 0.6667, 0.5, 0.1091], ["Si", 0.8333, 0.8333, 0.1091], ["Si", 0.6667, 1.0, 0.1091], ["Si", 0.8333, 0.3333, 0.1091], ["Si", 0.0, 0.6667, 0.1091], ["Si", 0.0, 0.1667, 0.1091], ["C", 0.1667, 0.6667, 0.1228], ["C", 0.3333, 0.0, 0.1228], ["C", 0.1667, 0.1667, 0.1228], ["C", 0.3333, 0.5, 0.1228], ["C", 0.5, 0.8333, 0.1228], ["C", 0.5, 0.3333, 0.1228], ["C", 0.6667, 0.6667, 0.1228], ["C", 0.8333, 0.0, 0.1228], ["C", 0.6667, 0.1667, 0.1228], ["C", 0.8333, 0.5, 0.1228], ["C", 0.0, 0.8333, 0.1228], ["C", 0.0, 0.3333, 0.1228], ["Si", 0.1667, 0.6667, 0.1637], ["Si", 0.3333, 0.0, 0.1637], ["Si", 0.1667, 0.1667, 0.1637], ["Si", 0.3333, 0.5, 0.1637], ["Si", 0.5, 0.8333, 0.1637], ["Si", 0.5, 0.3333, 0.1637], ["Si", 0.6667, 0.6667, 0.1637], ["Si", 0.8333, 0.0, 0.1637], ["Si", 0.6667, 0.1667, 0.1637], ["Si", 0.8333, 0.5, 0.1637], ["Si", 0.0, 0.8333, 0.1637], ["Si", 0.0, 0.3333, 0.1637], ["C", 1.0, 0.5, 0.1772], ["C", 0.1667, 0.8333, 0.1772], ["C", 0.0, 0.0, 0.1772], ["C", 0.1667, 0.3333, 0.1772], ["C", 0.3333, 0.6667, 0.1772], ["C", 0.3333, 0.1667, 0.1772], ["C", 0.5, 0.5, 0.1772], ["C", 0.6667, 0.8333, 0.1772], ["C", 0.5, 1.0, 0.1772], ["C", 0.6667, 0.3333, 0.1772], ["C", 0.8333, 0.6667, 0.1772], ["C", 0.8333, 0.1667, 0.1772], ["Si", 1.0, 0.5, 0.2182], ["Si", 0.1667, 0.8333, 0.2182], ["Si", 0.0, 0.0, 0.2182], ["Si", 0.1667, 0.3333, 0.2182], ["Si", 0.3333, 0.6667, 0.2182], ["Si", 0.3333, 0.1667, 0.2182], ["Si", 0.5, 0.5, 0.2182], ["Si", 0.6667, 0.8333, 0.2182], ["Si", 0.5, 1.0, 0.2182], ["Si", 0.6667, 0.3333, 0.2182], ["Si", 0.8333, 0.6667, 0.2182], ["Si", 0.8333, 0.1667, 0.2182], ["C", 0.1667, 0.6667, 0.2319], ["C", 0.3333, 0.0, 0.2319], ["C", 0.1667, 0.1667, 0.2319], ["C", 0.3333, 0.5, 0.2319], ["C", 0.5, 0.8333, 0.2319], ["C", 0.5, 0.3333, 0.2319], ["C", 0.6667, 0.6667, 0.2319], ["C", 0.8333, 0.0, 0.2319], ["C", 0.6667, 0.1667, 0.2319], ["C", 0.8333, 0.5, 0.2319], ["C", 0.0, 0.8333, 0.2319], ["C", 0.0, 0.3333, 0.2319], ["H", 0.1667, 0.6667, 0.255], ["H", 0.3333, 0.0, 0.255], ["H", 0.1667, 0.1667, 0.255], ["H", 0.3333, 0.5, 0.255], ["H", 0.5, 0.8333, 0.255], ["H", 0.5, 0.3333, 0.255], ["H", 0.6667, 0.6667, 0.255], ["H", 0.8333, 0.0, 0.255], ["H", 0.6667, 0.1667, 0.255], ["H", 0.8333, 0.5, 0.255], ["H", 0.0, 0.8333, 0.255], ["H", 0.0, 0.3333, 0.255], ["O", 0.0114, 0.2469, 0.7858], ["Ta", 0.7103, 0.7233, 0.6581], ["Ca", 0.2673, 0.2006, 0.7171], ["Ta", 0.148, 0.6588, 0.657], ["O", 0.6327, 0.0956, 0.7713], ["Ta", 0.2552, 0.9567, 0.8175], ["O", 0.5082, 0.5209, 0.9637], ["O", 0.2741, 0.5474, 0.8839], ["O", 0.7149, 0.5891, 0.6924], ["O", 0.6765, 0.1822, 0.915], ["O", 0.2946, 0.8639, 0.8515], ["O", 0.8569, 0.9485, 0.7852], ["O", 0.0912, 0.2564, 0.6998], ["O", 0.829, 0.1779, 0.6298], ["Ta", 0.3738, 0.8178, 0.9432], ["O", 0.5036, 0.7623, 0.9233], ["O", 0.6214, 0.21, 0.684], ["O", 0.4649, 0.3302, 0.6816], ["O", 0.6838, 0.8392, 0.6299], ["Ta", 0.6183, 0.0539, 0.8134], ["O", 0.9769, 0.3405, 0.9094], ["O", 0.1682, 0.0558, 0.7971], ["O", 0.9837, 0.4965, 0.9641], ["O", 0.0321, 0.7352, 0.8847], ["Ca", 0.912, 0.7671, 0.7215], ["O", 0.3203, 0.9138, 0.7801], ["Ta", 0.4521, 0.1511, 0.6561], ["Ta", 0.0471, 0.0937, 0.7745], ["O", 0.0376, 0.7023, 0.7523], ["O", 0.1923, 0.2565, 0.9063], ["O", 0.0824, 0.3066, 0.8459], ["O", 0.3252, 0.1656, 0.9639], ["Ca", 0.334, 0.4809, 0.6608], ["O", 0.4949, 0.9847, 0.9648], ["O", 0.8421, 0.1967, 0.9639], ["O", 0.5674, 0.2785, 0.7362], ["Ta", 0.629, 0.1295, 0.732], ["Ta", 0.5876, 0.1638, 0.88], ["O", 0.8055, 0.6226, 0.8439], ["O", 0.9861, 0.4854, 0.8491], ["O", 0.327, 0.1663, 0.6285], ["Ta", 0.4481, 0.7446, 0.7122], ["O", 0.5908, 0.8667, 0.8079], ["Ca", 0.8647, 0.6266, 0.7977], ["Ca", 0.828, 0.3557, 0.6533], ["O", 0.1667, 0.3028, 0.9644], ["O", 0.8383, 0.4201, 0.7055], ["Ta", 0.2982, 0.4963, 0.7616], ["O", 0.8966, 0.4428, 0.7918], ["Ta", 0.837, 0.3441, 0.9375], ["O", 0.0046, 0.5272, 0.6276], ["O", 0.3984, 0.1071, 0.8893], ["O", 0.1749, 0.8167, 0.6288], ["Ta", 0.6447, 0.3932, 0.7017], ["Ta", 0.6617, 0.785, 0.7746], ["Ta", 0.8742, 0.5447, 0.8695], ["O", 0.6834, 0.8508, 0.9674], ["Ta", 0.204, 0.9232, 0.882], ["O", 0.7525, 0.6833, 0.7642], ["Ca", 0.9699, 0.1348, 0.6568], ["O", 0.0656, 0.462, 0.6756], ["O", 0.7471, 0.714, 0.9122], ["O", 0.3035, 0.0484, 0.6822], ["O", 0.6874, 0.3377, 0.964], ["O", 0.3323, 0.7095, 0.7494], ["O", 0.8186, 0.1768, 0.7224], ["O", 0.3051, 0.651, 0.6309], ["O", 0.0461, 0.7151, 0.6806], ["O", 0.7998, 0.1989, 0.823], ["O", 0.8261, 0.6788, 0.6308], ["Ca", 0.0874, 0.9167, 0.6585], ["O", 0.2469, 0.3003, 0.7607], ["O", 0.5245, 0.5373, 0.6316], ["O", 0.629, 0.8316, 0.7386], ["O", 0.0117, 0.0109, 0.9643], ["O", 0.6323, 0.3201, 0.6303], ["O", 0.1614, 0.323, 0.6308], ["O", 0.1896, 0.5427, 0.7939], ["O", 0.1045, 0.4605, 0.742], ["O", 0.1952, 0.8206, 0.9635], ["O", 0.1056, 0.7569, 0.8096], ["O", 0.321, 0.6547, 0.967], ["O", 0.8441, 0.4958, 0.9129], ["Ta", 0.6303, 0.6948, 0.9414], ["Ta", 0.9978, 0.3583, 0.7114], ["O", 0.7999, 0.6755, 0.9658], ["O", 0.3802, 0.5364, 0.7226], ["O", 0.5965, 0.015, 0.8588], ["O", 0.3006, 0.7117, 0.6863], ["Ta", 0.1842, 0.7155, 0.7738], ["Ca", 0.4271, 0.7714, 0.872], ["Ca", 0.9699, 0.7337, 0.9326], ["O", 0.0551, 0.0224, 0.7384], ["O", 0.0063, 0.0048, 0.627], ["O", 0.6906, 0.3497, 0.8661], ["O", 0.1372, 0.9829, 0.9171], ["Ta", 0.1709, 0.1483, 0.9408], ["O", 0.4821, 0.0215, 0.6316], ["O", 0.498, 0.9551, 0.7164], ["O", 0.8643, 0.8719, 0.6782], ["Ta", 0.1259, 0.3643, 0.8841], ["O", 0.1645, 0.0062, 0.8506], ["Ta", 0.9907, 0.3722, 0.8126], ["O", 0.5505, 0.712, 0.6816], ["O", 0.4664, 0.0971, 0.821], ["O", 0.4769, 0.6007, 0.7813], ["O", 0.3028, 0.8333, 0.9079]]}, "structure_after_r2scan": {"lattice_angstrom": [[9.228, 5.328, 0.0], [-9.228, 5.328, 0.0], [0.0, 0.0, 46.156]], "sites_fractional": [["Si", 0.0021, 0.503, 0.5921], ["Si", 0.1687, 0.8293, 0.5928], ["Si", 0.0013, 0.0016, 0.5927], ["Si", 0.1649, 0.3314, 0.5959], ["Si", 0.3302, 0.663, 0.5951], ["Si", 0.3293, 0.1678, 0.5919], ["Si", 0.505, 0.5068, 0.5956], ["Si", 0.6709, 0.8356, 0.5943], ["Si", 0.4983, 0.0023, 0.5945], ["Si", 0.6579, 0.3303, 0.5936], ["Si", 0.8331, 0.6676, 0.594], ["Si", 0.8321, 0.1687, 0.5941], ["C", 0.1686, 0.666, 0.5789], ["C", 0.3323, 0.0001, 0.5801], ["C", 0.1655, 0.1682, 0.5793], ["C", 0.3341, 0.4996, 0.5817], ["C", 0.4996, 0.8337, 0.5827], ["C", 0.4971, 0.3363, 0.5802], ["C", 0.6688, 0.6694, 0.58], ["C", 0.8332, 0.0022, 0.5801], ["C", 0.6642, 0.1665, 0.5803], ["C", 0.8301, 0.4983, 0.5811], ["C", 0.0015, 0.8321, 0.5805], ["C", 0.0002, 0.3346, 0.5805], ["Si", 0.1673, 0.6663, 0.5387], ["Si", 0.3331, 0.9998, 0.5391], ["Si", 0.1665, 0.1675, 0.539], ["Si", 0.3333, 0.4995, 0.5401], ["Si", 0.4999, 0.8333, 0.5401], ["Si", 0.4993, 0.3344, 0.5393], ["Si", 0.6669, 0.667, 0.5393], ["Si", 0.8331, 0.0004, 0.5393], ["Si", 0.6661, 0.1664, 0.5394], ["Si", 0.8322, 0.4994, 0.5395], ["Si", 0.0002, 0.8328, 0.5393], ["Si", 0.0004, 0.3333, 0.5395], ["C", 0.1667, 0.5, 0.5257], ["C", 0.3333, 0.8333, 0.5257], ["C", 0.1667, 1.0, 0.5257], ["C", 0.3333, 0.3333, 0.5257], ["C", 0.5, 0.6667, 0.5257], ["C", 0.5, 0.1667, 0.5257], ["C", 0.6667, 0.5, 0.5257], ["C", 0.8333, 0.8333, 0.5257], ["C", 0.6667, 1.0, 0.5257], ["C", 0.8333, 0.3333, 0.5257], ["C", 0.0, 0.6667, 0.5257], ["C", 0.0, 0.1667, 0.5257], ["Si", 0.1667, 0.5, 0.4846], ["Si", 0.3333, 0.8333, 0.4846], ["Si", 0.1667, 1.0, 0.4846], ["Si", 0.3333, 0.3333, 0.4846], ["Si", 0.5, 0.6667, 0.4846], ["Si", 0.5, 0.1667, 0.4846], ["Si", 0.6667, 0.5, 0.4846], ["Si", 0.8333, 0.8333, 0.4846], ["Si", 0.6667, 1.0, 0.4846], ["Si", 0.8333, 0.3333, 0.4846], ["Si", 0.0, 0.6667, 0.4846], ["Si", 0.0, 0.1667, 0.4846], ["C", 0.1667, 0.6667, 0.471], ["C", 0.3333, 0.0, 0.471], ["C", 0.1667, 0.1667, 0.471], ["C", 0.3333, 0.5, 0.471], ["C", 0.5, 0.8333, 0.471], ["C", 0.5, 0.3333, 0.471], ["C", 0.6667, 0.6667, 0.471], ["C", 0.8333, 0.0, 0.471], ["C", 0.6667, 0.1667, 0.471], ["C", 0.8333, 0.5, 0.471], ["C", 0.0, 0.8333, 0.471], ["C", 0.0, 0.3333, 0.471], ["Si", 0.1667, 0.6667, 0.4301], ["Si", 0.3333, 0.0, 0.4301], ["Si", 0.1667, 0.1667, 0.4301], ["Si", 0.3333, 0.5, 0.4301], ["Si", 0.5, 0.8333, 0.4301], ["Si", 0.5, 0.3333, 0.4301], ["Si", 0.6667, 0.6667, 0.4301], ["Si", 0.8333, 0.0, 0.4301], ["Si", 0.6667, 0.1667, 0.4301], ["Si", 0.8333, 0.5, 0.4301], ["Si", 0.0, 0.8333, 0.4301], ["Si", 0.0, 0.3333, 0.4301], ["C", 1.0, 0.5, 0.4166], ["C", 0.1667, 0.8333, 0.4166], ["C", 0.0, 0.0, 0.4166], ["C", 0.1667, 0.3333, 0.4166], ["C", 0.3333, 0.6667, 0.4166], ["C", 0.3333, 0.1667, 0.4166], ["C", 0.5, 0.5, 0.4166], ["C", 0.6667, 0.8333, 0.4166], ["C", 0.5, 1.0, 0.4166], ["C", 0.6667, 0.3333, 0.4166], ["C", 0.8333, 0.6667, 0.4166], ["C", 0.8333, 0.1667, 0.4166], ["Si", 1.0, 0.5, 0.3755], ["Si", 0.1667, 0.8333, 0.3755], ["Si", 0.0, 0.0, 0.3755], ["Si", 0.1667, 0.3333, 0.3755], ["Si", 0.3333, 0.6667, 0.3755], ["Si", 0.3333, 0.1667, 0.3755], ["Si", 0.5, 0.5, 0.3755], ["Si", 0.6667, 0.8333, 0.3755], ["Si", 0.5, 1.0, 0.3755], ["Si", 0.6667, 0.3333, 0.3755], ["Si", 0.8333, 0.6667, 0.3755], ["Si", 0.8333, 0.1667, 0.3755], ["C", 0.1667, 0.6667, 0.3619], ["C", 0.3333, 0.0, 0.3619], ["C", 0.1667, 0.1667, 0.3619], ["C", 0.3333, 0.5, 0.3619], ["C", 0.5, 0.8333, 0.3619], ["C", 0.5, 0.3333, 0.3619], ["C", 0.6667, 0.6667, 0.3619], ["C", 0.8333, 0.0, 0.3619], ["C", 0.6667, 0.1667, 0.3619], ["C", 0.8333, 0.5, 0.3619], ["C", 0.0, 0.8333, 0.3619], ["C", 0.0, 0.3333, 0.3619], ["H", 0.1667, 0.6667, 0.3387], ["H", 0.3333, 0.0, 0.3387], ["H", 0.1667, 0.1667, 0.3387], ["H", 0.3333, 0.5, 0.3387], ["H", 0.5, 0.8333, 0.3387], ["H", 0.5, 0.3333, 0.3387], ["H", 0.6667, 0.6667, 0.3387], ["H", 0.8333, 0.0, 0.3387], ["H", 0.6667, 0.1667, 0.3387], ["H", 0.8333, 0.5, 0.3387], ["H", 0.0, 0.8333, 0.3387], ["H", 0.0, 0.3333, 0.3387], ["Si", 0.9973, 0.499, 0.9992], ["Si", 0.1719, 0.8298, 0.9986], ["Si", 0.0007, 0.9991, 0.9999], ["Si", 0.1653, 0.3273, 0.9992], ["Si", 0.3291, 0.6594, 0.0021], ["Si", 0.3335, 0.166, 0.9994], ["Si", 0.5002, 0.5017, 0.9992], ["Si", 0.67, 0.837, 0.0024], ["Si", 0.5026, 0.9996, 0.001], ["Si", 0.6684, 0.3334, 0.9989], ["Si", 0.8261, 0.6658, 1.0], ["Si", 0.8356, 0.1702, 0.999], ["C", 0.1643, 0.6635, 0.0139], ["C", 0.3346, 0.9999, 0.0128], ["C", 0.1671, 0.1636, 0.0139], ["C", 0.3316, 0.4945, 0.0133], ["C", 0.4986, 0.8311, 0.0142], ["C", 0.5007, 0.3336, 0.0119], ["C", 0.6636, 0.6669, 0.0148], ["C", 0.8372, 0.0043, 0.0136], ["C", 0.6676, 0.1665, 0.0133], ["C", 0.8319, 0.5007, 0.0132], ["C", 0.0018, 0.8312, 0.0117], ["C", 0.0021, 0.3344, 0.0129], ["Si", 0.1653, 0.6658, 0.0546], ["Si", 0.3331, 1.0, 0.0542], ["Si", 0.1666, 0.166, 0.0545], ["Si", 0.3328, 0.4984, 0.0545], ["Si", 0.4997, 0.8328, 0.0549], ["Si", 0.5002, 0.3335, 0.0538], ["Si", 0.6657, 0.6661, 0.055], ["Si", 0.8347, 0.0016, 0.0546], ["Si", 0.667, 0.1668, 0.0543], ["Si", 0.833, 0.5001, 0.0541], ["Si", 0.0008, 0.8328, 0.0538], ["Si", 0.0005, 0.3336, 0.054], ["C", 0.1667, 0.5, 0.0681], ["C", 0.3333, 0.8333, 0.0681], ["C", 0.1667, 1.0, 0.0681], ["C", 0.3333, 0.3333, 0.0681], ["C", 0.5, 0.6667, 0.0681], ["C", 0.5, 0.1667, 0.0681], ["C", 0.6667, 0.5, 0.0681], ["C", 0.8333, 0.8333, 0.0681], ["C", 0.6667, 1.0, 0.0681], ["C", 0.8333, 0.3333, 0.0681], ["C", 0.0, 0.6667, 0.0681], ["C", 0.0, 0.1667, 0.0681], ["Si", 0.1667, 0.5, 0.1091], ["Si", 0.3333, 0.8333, 0.1091], ["Si", 0.1667, 1.0, 0.1091], ["Si", 0.3333, 0.3333, 0.1091], ["Si", 0.5, 0.6667, 0.1091], ["Si", 0.5, 0.1667, 0.1091], ["Si", 0.6667, 0.5, 0.1091], ["Si", 0.8333, 0.8333, 0.1091], ["Si", 0.6667, 1.0, 0.1091], ["Si", 0.8333, 0.3333, 0.1091], ["Si", 0.0, 0.6667, 0.1091], ["Si", 0.0, 0.1667, 0.1091], ["C", 0.1667, 0.6667, 0.1228], ["C", 0.3333, 0.0, 0.1228], ["C", 0.1667, 0.1667, 0.1228], ["C", 0.3333, 0.5, 0.1228], ["C", 0.5, 0.8333, 0.1228], ["C", 0.5, 0.3333, 0.1228], ["C", 0.6667, 0.6667, 0.1228], ["C", 0.8333, 0.0, 0.1228], ["C", 0.6667, 0.1667, 0.1228], ["C", 0.8333, 0.5, 0.1228], ["C", 0.0, 0.8333, 0.1228], ["C", 0.0, 0.3333, 0.1228], ["Si", 0.1667, 0.6667, 0.1637], ["Si", 0.3333, 0.0, 0.1637], ["Si", 0.1667, 0.1667, 0.1637], ["Si", 0.3333, 0.5, 0.1637], ["Si", 0.5, 0.8333, 0.1637], ["Si", 0.5, 0.3333, 0.1637], ["Si", 0.6667, 0.6667, 0.1637], ["Si", 0.8333, 0.0, 0.1637], ["Si", 0.6667, 0.1667, 0.1637], ["Si", 0.8333, 0.5, 0.1637], ["Si", 0.0, 0.8333, 0.1637], ["Si", 0.0, 0.3333, 0.1637], ["C", 1.0, 0.5, 0.1772], ["C", 0.1667, 0.8333, 0.1772], ["C", 0.0, 0.0, 0.1772], ["C", 0.1667, 0.3333, 0.1772], ["C", 0.3333, 0.6667, 0.1772], ["C", 0.3333, 0.1667, 0.1772], ["C", 0.5, 0.5, 0.1772], ["C", 0.6667, 0.8333, 0.1772], ["C", 0.5, 1.0, 0.1772], ["C", 0.6667, 0.3333, 0.1772], ["C", 0.8333, 0.6667, 0.1772], ["C", 0.8333, 0.1667, 0.1772], ["Si", 1.0, 0.5, 0.2182], ["Si", 0.1667, 0.8333, 0.2182], ["Si", 0.0, 0.0, 0.2182], ["Si", 0.1667, 0.3333, 0.2182], ["Si", 0.3333, 0.6667, 0.2182], ["Si", 0.3333, 0.1667, 0.2182], ["Si", 0.5, 0.5, 0.2182], ["Si", 0.6667, 0.8333, 0.2182], ["Si", 0.5, 1.0, 0.2182], ["Si", 0.6667, 0.3333, 0.2182], ["Si", 0.8333, 0.6667, 0.2182], ["Si", 0.8333, 0.1667, 0.2182], ["C", 0.1667, 0.6667, 0.2319], ["C", 0.3333, 0.0, 0.2319], ["C", 0.1667, 0.1667, 0.2319], ["C", 0.3333, 0.5, 0.2319], ["C", 0.5, 0.8333, 0.2319], ["C", 0.5, 0.3333, 0.2319], ["C", 0.6667, 0.6667, 0.2319], ["C", 0.8333, 0.0, 0.2319], ["C", 0.6667, 0.1667, 0.2319], ["C", 0.8333, 0.5, 0.2319], ["C", 0.0, 0.8333, 0.2319], ["C", 0.0, 0.3333, 0.2319], ["H", 0.1667, 0.6667, 0.255], ["H", 0.3333, 0.0, 0.255], ["H", 0.1667, 0.1667, 0.255], ["H", 0.3333, 0.5, 0.255], ["H", 0.5, 0.8333, 0.255], ["H", 0.5, 0.3333, 0.255], ["H", 0.6667, 0.6667, 0.255], ["H", 0.8333, 0.0, 0.255], ["H", 0.6667, 0.1667, 0.255], ["H", 0.8333, 0.5, 0.255], ["H", 0.0, 0.8333, 0.255], ["H", 0.0, 0.3333, 0.255], ["O", 0.0173, 0.2072, 0.7863], ["Ta", 0.7138, 0.7129, 0.6575], ["Ca", 0.2872, 0.186, 0.7161], ["Ta", 0.1545, 0.6524, 0.6568], ["O", 0.6591, 0.0998, 0.7674], ["Ta", 0.2613, 0.9164, 0.816], ["O", 0.5068, 0.5192, 0.9634], ["O", 0.2826, 0.5384, 0.8832], ["O", 0.7348, 0.5706, 0.6891], ["O", 0.6781, 0.1724, 0.9141], ["O", 0.301, 0.8443, 0.8515], ["O", 0.8886, 0.9119, 0.783], ["O", 0.1142, 0.2607, 0.6971], ["O", 0.8292, 0.1762, 0.6293], ["Ta", 0.3746, 0.8192, 0.9439], ["O", 0.5048, 0.7593, 0.924], ["O", 0.6315, 0.2145, 0.6819], ["O", 0.4687, 0.325, 0.6807], ["O", 0.6879, 0.833, 0.63], ["Ta", 0.6324, 0.0435, 0.8094], ["O", 0.9777, 0.3496, 0.9093], ["O", 0.2051, 0.0357, 0.7925], ["O", 0.9806, 0.4925, 0.9636], ["O", 0.0507, 0.718, 0.8864], ["Ca", 0.9349, 0.7502, 0.7199], ["O", 0.335, 0.8293, 0.7891], ["Ta", 0.4582, 0.1492, 0.654], ["Ta", 0.0735, 0.0679, 0.7728], ["O", 0.0739, 0.6863, 0.7466], ["O", 0.1724, 0.2487, 0.906], ["O", 0.1006, 0.2831, 0.8447], ["O", 0.3226, 0.1634, 0.9631], ["Ca", 0.3395, 0.4644, 0.6615], ["O", 0.499, 0.9849, 0.9648], ["O", 0.8403, 0.192, 0.9638], ["O", 0.5376, 0.2405, 0.734], ["Ta", 0.6515, 0.1309, 0.7281], ["Ta", 0.5969, 0.1508, 0.8779], ["O", 0.8296, 0.6008, 0.8457], ["O", 0.0111, 0.4552, 0.8533], ["O", 0.3276, 0.1628, 0.6279], ["Ta", 0.4541, 0.7293, 0.713], ["O", 0.63, 0.8687, 0.8026], ["Ca", 0.8529, 0.5852, 0.7986], ["Ca", 0.8287, 0.3546, 0.6524], ["O", 0.1642, 0.2991, 0.964], ["O", 0.8115, 0.3714, 0.7179], ["Ta", 0.3265, 0.4772, 0.7613], ["O", 0.9784, 0.4729, 0.7916], ["Ta", 0.8325, 0.336, 0.9383], ["O", 0.0106, 0.5226, 0.6278], ["O", 0.405, 0.1038, 0.8828], ["O", 0.1778, 0.8108, 0.6286], ["Ta", 0.6394, 0.3793, 0.7035], ["Ta", 0.6859, 0.7635, 0.7722], ["Ta", 0.8969, 0.5259, 0.8719], ["O", 0.686, 0.8515, 0.9671], ["Ta", 0.2109, 0.9191, 0.8813], ["O", 0.7702, 0.6539, 0.7603], ["Ca", 0.9529, 0.1171, 0.6582], ["O", 0.0434, 0.4552, 0.6785], ["O", 0.7508, 0.721, 0.9121], ["O", 0.3143, 0.0399, 0.6805], ["O", 0.6835, 0.3326, 0.9637], ["O", 0.3397, 0.6767, 0.7493], ["O", 0.8318, 0.1489, 0.7146], ["O", 0.3087, 0.6496, 0.6308], ["O", 0.0627, 0.721, 0.6803], ["O", 0.811, 0.2067, 0.8181], ["O", 0.8295, 0.6719, 0.6299], ["Ca", 0.0953, 0.9174, 0.6576], ["O", 0.2593, 0.2771, 0.7599], ["O", 0.5267, 0.5314, 0.6309], ["O", 0.6441, 0.8103, 0.7374], ["O", 0.0096, 0.005, 0.9635], ["O", 0.633, 0.3159, 0.6291], ["O", 0.1601, 0.3219, 0.6309], ["O", 0.2198, 0.4952, 0.7955], ["O", 0.1167, 0.4358, 0.744], ["O", 0.1973, 0.8211, 0.963], ["O", 0.0901, 0.739, 0.8048], ["O", 0.3198, 0.6518, 0.9665], ["O", 0.8319, 0.4875, 0.9127], ["Ta", 0.6333, 0.6945, 0.9418], ["Ta", 0.0088, 0.3415, 0.7122], ["O", 0.7992, 0.6721, 0.9654], ["O", 0.4011, 0.5171, 0.7219], ["O", 0.613, 0.009, 0.8555], ["O", 0.302, 0.6841, 0.6869], ["Ta", 0.1646, 0.6495, 0.7751], ["Ca", 0.442, 0.7673, 0.8742], ["Ca", 0.9654, 0.7335, 0.9315], ["O", 0.0749, 0.0064, 0.7354], ["O", 0.0071, 0.0048, 0.6272], ["O", 0.7111, 0.3314, 0.8634], ["O", 0.1423, 0.983, 0.9149], ["Ta", 0.1663, 0.1458, 0.9405], ["O", 0.4865, 0.0183, 0.6305], ["O", 0.5226, 0.9459, 0.7145], ["O", 0.8679, 0.8602, 0.6775], ["Ta", 0.1211, 0.3664, 0.8825], ["O", 0.154, 0.9671, 0.8476], ["Ta", 0.0194, 0.3406, 0.813], ["O", 0.5556, 0.6954, 0.6819], ["O", 0.4749, 0.074, 0.8153], ["O", 0.5077, 0.579, 0.7807], ["O", 0.3245, 0.846, 0.9072]]}, "definitions": "The barrier for holes is the channel's valence edge less the insulator's, and that for electrons is the insulator's conduction edge less the channel's. By our own rule, the glass's valence edge passes over one filled level for every 20 anions, which in oxides usually puts it 0.2 to 0.7 eV under the highest, and with nitrogen can put it further. Its conduction edge passes over up to as many empty levels that are spread over fewer than ten atoms.", "run_times": ["r²SCAN and HSE06 on the channel's crystal (8 atoms): 8 s on 16 vCPUs (Intel Xeon).", "melt, quench and vibrations of the glass with PET-MAD, 6 runs (104 atoms): 1,608 to 1,800 s each on 4 vCPUs (AMD EPYC).", "r²SCAN relaxation of the glass in the DFT code, 6 runs (104 atoms): 127 to 1,175 s each on 16 vCPUs (AMD EPYC, Intel Xeon).", "levels of the glass in the DFT code, once with HSE06 and twice with dielectric-dependent PBE0, 6 runs (104 atoms): 307 to 960 s each on 16 vCPUs (AMD EPYC, Intel Xeon).", "melt and quench of the insulator on the channel with PET-MAD, 10 runs (275 atoms): 1,009 to 2,356 s each on 16 vCPUs (AMD EPYC).", "r²SCAN relaxation of the stack in the DFT code, 10 runs (371 atoms): 223 to 1,055 s each on 16 vCPUs (AMD EPYC, Intel Xeon)."]}